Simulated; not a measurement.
{"formula": "Co2Ni9Ga", "space_group": "P4/mmm", "property": "electric field gradients and quadrupole couplings", "method": {"name": "r²SCAN", "program": "our DFT code", "known_error": "In our tests on 74 crystals, none a known magnet or with a U, 83 quadrupole couplings lay typically 10% from the measured ones, but small ones can be far off, and in four salts with nearly degenerate d orbitals Fe's Mössbauer splittings were mostly 1.6 to 3 times too large."}, "notes": ["The gradients are for atoms at rest. Vzz is the tensor's principal value of largest size. A coupling is the size of eQVzz/h, for the isotope's tabulated quadrupole moment Q (Stone, IAEA, INDC(NDS)-0833, 2021). A site's number counts its element's sites in the structure's order.", "The gradient at Ni1, Ni2, Ni3 and Ni4 is less sure than the known error says. In our repeats of gradients over 0.3 × 10²¹ V/m² that passed our other checks, our DFT code's and VASP's sizes differed by over a quarter at 17 of 48 sites of Ni and 12 of 44 of Ir, against 4% of all others.", "The gradients are those of the magnetic state, whose order, uneven filling of the orbitals or slight distortion can give a site a gradient or an asymmetry that the structure's symmetry forbids. Where it makes a site's atoms differ, the largest is given. An NQR line leaves out the hyperfine field of that order, which would split it.", "The remaining notes are on the crystal's structure and ground state.", "r²SCAN puts the magnetic metals Cr, Fe and Co too low in energy beside many of their compounds, so one that has been made can seem unstable, most of all where that element is among its competing phases.", "r²SCAN can give a metal moments that are too large, or that the real one lacks, and can choose the wrong order."], "caution": "Some of these results are doubtful; see the notes after them.", "structure": {"cell": {"a": 3.49, "c": 10.623}, "sites": [["Co", "2g", 0, 0, 0.3332], ["Ni", "1c", 0.5, 0.5, 0], ["Ni", "2e", 0, 0.5, 0.5], ["Ni", "2h", 0.5, 0.5, 0.335], ["Ni", "4i", 0, 0.5, 0.1706], ["Ga", "1a", 0, 0, 0]], "relaxed_in": "r²SCAN", "starting_structure": "a calculated one from the Alexandria database"}, "values": {"sites": {"Co": {"Vzz_1e21_V_per_m2": -5.08, "asymmetry": 0.0, "isotope": "59Co", "quadrupole_coupling_size_MHz": 51.6, "highest_NQR_line_MHz": 11.1}, "Ni1": {"Vzz_1e21_V_per_m2": -1.25, "asymmetry": 0.0, "isotope": "61Ni", "quadrupole_coupling_size_MHz": 4.9, "highest_NQR_line_MHz": 2.45}, "Ni2": {"Vzz_1e21_V_per_m2": -1.62, "asymmetry": 0.66, "isotope": "61Ni", "quadrupole_coupling_size_MHz": 6.35, "highest_NQR_line_MHz": 3.4}, "Ni3": {"Vzz_1e21_V_per_m2": -0.69, "asymmetry": 0.0, "isotope": "61Ni", "quadrupole_coupling_size_MHz": 2.69, "highest_NQR_line_MHz": 1.35}, "Ni4": {"Vzz_1e21_V_per_m2": 0.71, "asymmetry": 0.37, "isotope": "61Ni", "quadrupole_coupling_size_MHz": 2.76, "highest_NQR_line_MHz": 1.41}, "Ga": {"Vzz_1e21_V_per_m2": -0.13, "asymmetry": 0.0, "Vzz_axis": "along c", "isotope": "69Ga", "quadrupole_coupling_size_MHz": 0.526, "highest_NQR_line_MHz": 0.263}}}, "ground_state": {"method": "r²SCAN", "program": "our DFT code", "energy_above_hull_meV_per_atom": 18, "magnetic_order": "ferromagnetic"}, "notes_on_the_results": {"notes": ["By Löwdin's projections, Ga's p orbital along the axis of Vzz holds 0.96 electrons, and the two across it 0.89 each on average. These counts move charge from anions to cations, so they compare only between sites with like neighbours, and to about 0.03 electron. In our tests an imbalance of under 0.2 electron followed the gradient poorly.", "At Co, Ni1, Ni2, Ni3 and Ni4, a coarser mesh of k-points may change the gradient by up to a quarter, or by 0.04 × 10²¹ V/m² where it is small."]}, "run_times": {"this_property": ["Our DFT code, r²SCAN single point with electric field gradients, 2 runs (12 atoms, spin-polarised): 46 s (726 k-points) and 63 s (1,352 k-points) on 16 vCPUs (AMD EPYC).", "Our DFT code, r²SCAN single point (12 atoms, 784 k-points, spin-polarised): 50 s on 16 vCPUs (AMD EPYC).", "Together these used 42 vCPU-minutes."]}}